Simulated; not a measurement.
{"formula": "La5AuTe4", "space_group": "I4/m", "property": "band gap", "method": {"name": "HSE06, without phonons or spin–orbit coupling, but for the values that name the coupling", "program": "dft", "known_error": "In our tests HSE06 closed several narrow gaps, of up to 0.3 eV, and an optical one of 0.75 eV. A zero can also be false where the real crystal has a lower symmetry."}, "notes": ["The calculation keeps the crystal's symmetry, so it could miss a gap that needs orbitals or charges to order, or atoms to pair."], "values": {"band_gap_eV": 0.0, "band_gap_with_spin_orbit_eV": 0.0}, "structure": {"cell": {"a": 10.124, "c": 6.449}, "sites": [["La", "2a", 0, 0, 0], ["La", "8h", 0.2134, 0.4017, 0], ["Au", "2b", 0, 0, 0.5], ["Te", "8h", 0.0932, 0.696, 0]], "relaxed_in": "r²SCAN+rVV10", "starting_structure": "a calculated one from the Alexandria database"}, "ground_state": {"method": "r²SCAN+rVV10", "program": "dft", "energy_above_hull_meV_per_atom": 8, "band_gap_eV": 0.0, "band_gap_with_spin_orbit_eV": 0.0, "magnetic_order": "none"}, "notes_on_the_results": {"notes": ["When HSE06 is made self-consistent with spin–orbit coupling, there is still no gap."]}, "run_times": {"this_property": ["HSE06 single point with band energies (10 atoms, 45 k-points, bands at 11 k-points): 5.7 min on 16 vCPUs (AMD EPYC).", "r²SCAN+SOC single point with band energies (10 atoms, 96 k-points, with a search for the band edges over many further k-points): 32 s on 16 vCPUs (AMD EPYC).", "HSE06+SOC single point with band energies (10 atoms, 45 k-points, bands at 4 k-points): 3.1 min on 32 vCPUs (AMD EPYC).", "r²SCAN single point, 2 runs (10 atoms): 9 s (32 k-points) and 23 s (256 k-points) on 4 vCPUs (AMD EPYC).", "r²SCAN single point with band energies (10 atoms, 160 k-points, bands at 107 k-points): 16 s on 16 vCPUs (AMD EPYC).", "Together these used 3.4 vCPU-hours."]}}